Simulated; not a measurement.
{"formula": "SiC", "space_group": "F-43m", "property": "point defect", "of": {"defect": "interstitial Cu"}, "method": {"name": "HSE06 supercell at one k-point, with the atoms relaxed from where r²SCAN left them after a search in PBEsol, and corrected for its size, with r²SCAN's changes of energy in a larger supercell of 144 atoms", "program": "VASP 6.6.1, with our DFT code for the band gap and the permittivities, and pydefect 0.10.1 for the correction", "known_error": "Twelve levels of V to Ni in five semiconductors, none an oxide or halide, lay 0.2 eV too near the valence band on average and up to 0.75; those tests had no larger supercell and no relaxation in the hybrid. This method failed a later check on impurities of many sorts, though it would have passed without the cases in Ge. It missed 11 of 52 measured levels, and we allowed at most a fifth. With each missed one put at a band edge, it was off by 17% of the gap on average, and a guess of mid-gap by 24%. That leaves out 54 more, which it hadn't settled or hadn't been run for. Of the 33 in hosts other than Ge it missed 2, and was off by 9%, against that guess's 24%."}, "notes": ["Where Cu has a partly filled d or f shell, its levels are less sure, since its starting structures and spins come from semilocal functionals, and a hybrid too can misplace such a shell.", "Only its likeliest places were calculated, so a lower one may have been missed. Only the nearest neighbours are listed, so longer bonds may be left out.", "A shallow level's depth isn't the hybrid's own, since the model takes its mass and permittivity from the study in r²SCAN.", "The remaining notes are on the crystal's structure and ground state.", "The gap in r²SCAN is typically 20 to 30% too narrow, by our tests."], "caution": "Some of these results are doubtful; see the notes after them.", "structure": {"cell": {"a": 4.356}, "sites": [["Si", "4a", 0, 0, 0], ["C", "4c", 0.25, 0.25, 0.25]], "relaxed_in": "r²SCAN", "starting_structure": "a measured one from the Crystallography Open Database"}, "values": {"host_band_gap_eV": 2.23, "stable_charges": [1, 0], "transition_levels": [{"charges": "+1/0", "above_valence_band_eV": 2.19, "below_conduction_band_eV": 0.04, "kind": "shallow donor"}]}, "ground_state": {"method": "r²SCAN", "program": "our DFT code", "energy_above_hull_meV_per_atom": 0, "magnetic_order": "none"}, "notes_on_the_results": {"notes": ["Charges from +3 to −1 were calculated, in a supercell of 72 atoms whose images lie 9.7 Å apart. There, at one mean-value k-point, away from Γ, VASP relaxed 16 defect structures with PBEsol, and then, with r²SCAN, the best at each charge that the defect held. A relaxation stops, often at its first step in the second functional, once it is predicted to gain under 4 meV more in the first or 8 meV in the second, and that gain is counted. One that runs out of steps may have up to 50 meV left. The size correction (after Kumagai and Oba) uses a static permittivity of 9.8.", "VASP then relaxed the perfect cell and four of the defect's structures in HSE06, on the same lattice. The perfect cell's atoms hardly moved. The valence-band top is the perfect cell's highest level, moved by r²SCAN's step from its k-point to the true top, and the gap of 2.2 eV is HSE06's by our DFT code.", "With r²SCAN, VASP also relaxed the states that are stable or nearly so in a larger supercell, of 144 atoms whose images lie 12.7 Å apart, and corrected them likewise. That changed their energies by −0.03 eV at +1. HSE06 wasn't run in that cell, and its energies at those charges are given the same changes.", "As the Fermi level rises through the gap, the defect's charge goes from +1 to 0. (+1/0) is shallow: no deeper state of its electron was found, and a hydrogen-like model with a calculated band mass of 0.29 free-electron masses binds it by roughly 0.042 eV. No negative state was found to be stable in the gap.", "Counting from the valence-band top, the study from r²SCAN's energies, in the same gap, has (+1/0) shallow, about 0.042 eV from the conduction-band bottom by a hydrogen-like model.", "At a charge of +1, it has 4 C at 1.96 Å and 6 Si at 2.30 Å.", "In HSE06 some of the charge is in a band at a charge of 0, so that state is left out.", "The defect's own relaxation in HSE06 gained 0.01 eV at +3, 0.02 eV at +2 and 0.00 eV at +1.", "These further numbers aren't settled. A state at a charge of 0 isn't counted, since some of the charge is in a band. If it is counted, then by HSE06's own states, at +3, +2, +1 and 0, (+1/0) lies 0.41 eV inside the conduction band. The energy of so spread an electron depends on the cell. At its one k-point, the perfect crystal's lowest empty level lies 0.76 eV above the conduction-band bottom, and the electron gains up to 0.18 eV by exchange with itself.", "The functionals r²SCAN, HSE06 and DD-RSH-CAM agree that this defect can turn positive (a donor level), and that it is stable at a charge of +1 and 0. A level counts here however deep it is, and needn't dope the crystal. The one level that can be compared is (+1/0): r²SCAN, HSE06 and DD-RSH-CAM make it shallow by the same hydrogen-like model, and differ by under 1% of the gap. These results aren't independent: each hybrid starts from r²SCAN's structures and spins and tries no other charge, and r²SCAN takes HSE06's band edges.", "Across a series of dopants between the atoms in this crystal, r²SCAN, HSE06 and DD-RSH-CAM agree on the trend of the levels that all three give as values. Among 9 dopants, 35 pairs of those levels have the same charges and lie at least 5% of the gap apart in some functional, and all three put 35 of these pairs in the same order. That leaves out any level that one of them doesn't settle, on which they may agree less. On whether a dopant can turn positive, negative, both or neither anywhere in the gap, they agree for 9 of the 9 whose stable charges all three give."]}, "run_times": {"this_property": ["Our DFT code, r²SCAN single point (2 atoms, 432 k-points): 3 s on 4 vCPUs (AMD EPYC).", "Our DFT code, HSE06 single point with band energies (2 atoms, 432 k-points, bands at 1 k-point): 4 s on 16 vCPUs (AMD EPYC).", "Our DFT code, r²SCAN single point with band energies (2 atoms, 10×10×10 k-mesh, bands at 4 k-points): 3 s on 4 vCPUs (AMD EPYC).", "Our DFT code, r²SCAN DFPT Γ-point phonons, permittivity and Born charges with their ground state (2 atoms, 432 k-points, further k-points of its own for the field's response): 5 s on 4 vCPUs (AMD EPYC).", "pydefect, finite-size charge corrections, 22 runs: 2 to 3 s each on 4 vCPUs (AMD EPYC), summing to 47 s.", "Its runs, timed or not, include those on the perfect crystal, and the semilocal search for the defect's structures."]}}